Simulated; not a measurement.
{"formula": "CaLaPtCu", "space_group": "F-43m", "property": "orbital make-up of the electronic states", "method": {"name": "r²SCAN, with Löwdin's projections of the states", "program": "our DFT code", "known_error": "In our tests on 61 crystals, our DFT code and VASP agreed within 0.05 eV on a centre and 1 point on a share nine times in ten, but another choice of orbitals often changes a share by 10 to 60% of itself, and typically moves a centre by 0.1 eV, or by 0.3 for an early metal's d and 0.7 for a metal's p."}, "notes": ["Our DFT code projects the states on free atoms' orbitals, made orthogonal by Löwdin's method, and our own script averages over energy, so counts and shares are approximate.", "A shell's centre is the mean energy of the middle 80% of its filled states, over all its element's atoms, and its marks are the means around their 10% and 90% points. Its count includes its share of the bonds, so a formally empty shell has one too.", "Energies are from the Fermi level, and states are counted down to −12 eV, or −17 for La 5d. A shell may have gaps between its marks, so its centre is a mean and needn't be a level. Weight in a distant band can pull a mark far out, and the centre too.", "Densities of states are of both spins, and are converged to about 5%, except beside narrow peaks and in dips. Those at the Fermi level are averaged over about 0.1 eV, so beside a steep edge they take in its tail.", "The rest of the states lies in shells that aren't named, such as most elements' outer s, or in no orbital, as between the atoms. Most metals' empty p shells aren't projected on, so their neighbours' counts and shares take in part of that weight.", "The empty d shell of Ca is projected on for the shares, and not for the counts.", "The d shells of Ca and La are wide enough to take in part of the neighbours' states, so their weight in the filled states and at the Fermi level can be too high.", "The f shell of La is empty in the free atom, so its count is mixed in from other states, and its weight in the filled states and at the Fermi level depends much on the projection.", "These states are calculated without spin–orbit coupling, which would split Pt 5d."], "values": {"filled_shells": {"La 5d": {"electrons_per_atom": 2.6, "centre_eV": -2.32, "lower_mark_eV": -4.1, "upper_mark_eV": -0.2}, "La 4f": {"electrons_per_atom": 0.2, "centre_eV": -2.28, "lower_mark_eV": -3.5, "upper_mark_eV": -0.2}, "Pt 5d": {"electrons_per_atom": 9.1, "centre_eV": -3.15, "lower_mark_eV": -3.8, "upper_mark_eV": -2.3}, "Cu 3d": {"electrons_per_atom": 9.8, "centre_eV": -2.89, "lower_mark_eV": -3.4, "upper_mark_eV": -2.5}}, "states_at_the_fermi_level_per_eV_per_atom": 0.64, "mean_states_per_eV_per_atom_in_ranges_from_the_fermi_level": {"−1.5 to 0 eV": 0.34, "−0.3 to 0 eV": 0.67, "0 to 0.3 eV": 0.53, "0 to 1.5 eV": 0.59}, "shares_at_the_fermi_level_percent": {"La 5d": 46, "Ca 3d": 12, "Pt 5d": 7, "Cu 3d": 4, "La 4f": 3, "the rest": 27}, "states_at_the_fermi_level_per_eV_per_atom_of_its_element": {"Ca 3d": 0.32, "La 5d": 1.19, "La 4f": 0.086, "Pt 5d": 0.18, "Cu 3d": 0.1}}, "structure": {"cell": {"a": 7.144}, "sites": [["Ca", "4a", 0, 0, 0], ["La", "4b", 0.5, 0.5, 0.5], ["Pt", "4c", 0.25, 0.25, 0.25], ["Cu", "4d", 0.75, 0.75, 0.75]], "relaxed_in": "r²SCAN", "starting_structure": "a calculated one from the Alexandria database"}, "ground_state": {"method": "r²SCAN", "program": "our DFT code", "energy_above_hull_meV_per_atom": 92, "magnetic_order": "none"}, "notes_on_the_results": {"notes": ["Within 1.5 eV of the Fermi level the density of states, per eV and atom and averaged over about 0.1 eV, is highest (0.77) at +1.20 eV. Within 1.5 eV of the Fermi level it is lowest (0.027) at −1.25 eV.", "The remaining notes are on the crystal's structure and ground state.", "Another structure of this formula, one from Alexandria in space group Amm2, lies 74 meV per atom below the crystal."]}, "run_times": {"this_property": ["Our DFT code, r²SCAN single point with density of states, 2 runs (4 atoms, 9×9×9 k-mesh, 16×16×16 k-mesh for the density of states): 40 s each on 4 vCPUs (Intel Xeon).", "Of these, the runs added for the analysis of the shells (methods run: r²SCAN) used 2.7 vCPU-minutes.", "Of these, the runs added for the analysis of the Fermi level (methods run: r²SCAN) used 2.7 vCPU-minutes.", "A calculation may also rest on runs that weren't added for it."]}}